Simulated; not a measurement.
{"molecule": "SiF3(OiPr)", "what": "The cross section and rate for the ionisation of trifluoro(isopropoxy)silane by electrons, with its polarisability, in the gas", "formula": "C3H7F3OSi", "ligands": {"OiPr": "isopropoxo"}, "about": "Each species is calculated as one molecule in vacuum, in its lowest form found. Molecules are chosen to fill series, and some have never been made.", "series": ["The ions of Si(OiPr)X3, in the gas", "The ions of SiF3X, in the gas"], "method": {"structure": "The lowest form found of the neutral, a singlet, from starts that the learned potential OrbMol-v2 proposed. It was relaxed in ωB97X-D3(BJ), in PySCF.", "cross_section": "The binary-encounter-Bethe (BEB) model of Kim and Rudd (Phys. Rev. A 50, 3954), a formula with no fitted constant, on the binding and kinetic energies of Hartree–Fock orbitals from PySCF 2.15.1. Those are in def2-TZVP. The level with the largest share (94%) of the orbital that ωB97X-D3(BJ)'s ion lacks is moved to ωB97M-V's vertical ionisation energy, as is any that lies above that, and the others keep Hartree–Fock's energies, which are often too deep. The rates depend strongly on those levels, so they're rougher than the peak. It's the total over all the ions that a collision gives, but leaves out excitation followed by autoionisation. Orbitals of like energies are listed together. Atoms beyond Ne have that basis uncontracted, and SBKJC core potentials, after Huo and Kim (Chem. Phys. Lett. 319, 576). Ionisation from those cores is left out.", "on_G₀W₀'s_levels": "The same sum, on ωB97X-D3(BJ)'s orbitals in that basis, with their binding energies from PySCF's G₀W₀ (density-fitted, by analytic continuation), and with no level moved. Each estimates a band of the photoelectron spectrum, without spin–orbit coupling, though beyond about 20 eV a real band often breaks up into satellites. Levels that DFT puts deeper than 40 eV only keep DFT's energies, and are marked so. A level's make-up is Löwdin's, in the free atoms' orbitals.", "dipole_and_polarisability": "ωB97M-V without its VV10 term, in PySCF, with all electrons in x2c-TZVPPall and diffuse functions. The polarisability is the electronic part alone, from the dipole in small static fields."}, "checks_against_measurements": ["On 13 measured peak cross sections of main-group molecules (etchants, CO2 and halides of Si, Ga, Ge and Sn), BEB on Hartree–Fock's levels is off by a mean of 1.54 Å² (20.6%), and it misses the limits that were set beforehand (20% in values, 50% in their differences, and 85% of those with the right sign). Its mean signed error is -9.8%, and its largest is 3.71 Å². Its differences between related molecules are 38% off, and 10 of the 11 that are clearly not zero have the right sign. On those 13, BEB on G₀W₀'s levels is off by 22.7%, and misses the limits too. On 7 more (alcohols, oxides of nitrogen and C2H2), which are too few to judge, the two are off by 12.5% and 20.6%, or 16.1% and 19.5% with a rough value for SiMe4.", "The rates, and the cross sections away from the peak, aren't checked.", "On 240 measured photoelectron bands up to 20 eV, of 50 small closed-shell molecules with no metal (matched in order), G₀W₀ is off by a mean of 0.24 eV (1.6%) and at most 1.0 eV, which passes the limit of 3% that was set beforehand. On 58 measured first bands of closed shells, many with heavy atoms, G₀W₀ is off by a mean of 0.15 eV (1.3%) and at most 0.5 eV, which passes the limit of 3% that was set beforehand. Radicals' aren't checked.", "On 16 measured polarisabilities (of hydrides, halides, three metallocenes and OsO4), ωB97M-V is off by a mean of 0.31 Å³ (3.6%), which passes the limit of 6% that was set beforehand, as do its trends. It had no case like this one, so this counts as unchecked."], "vertical_ionisation_energy_eV": {"ωB97M-V": 11.43, "PBE0-D3(BJ)": 11.22, "r²SCAN-D4": 10.98, "B2GP-PLYP-D3(BJ)": 11.6, "CCSD(T)": 11.66}, "Hartree–Fock_orbitals_[binding_eV,kinetic_eV,electrons]": [[13.0, 46.8, 2, "moved to the ionisation energy"], [13.2, 41.0, 2], [14.4, 35.5, 2], [15.0, 34.7, 2], [15.1, 29.9, 2], [15.4, 45.2, 2], [17.0, 46.4, 2], [17.3, 39.3, 2], [17.7, 88.4, 2], [18.3, 80.6, 4], [18.6, 65.8, 2], [18.9, 80.1, 4], [20.1, 56.5, 2], [20.3, 75.5, 4], [22.0, 58.6, 2], [22.9, 50.1, 2], [26.0, 35.3, 2], [29.1, 39.7, 2], [37.7, 69.0, 2], [44.0, 102.4, 6], [306.4, 436.0, 6], [560.0, 794.3, 2], [716.0, 1013.4, 6]], "BEB_cross_section_Å²": {"12 eV": 0.0419, "15 eV": 0.407, "20 eV": 2.26, "30 eV": 6.59, "50 eV": 11.1, "70 eV": 12.7, "100 eV": 13.2, "200 eV": 11.4, "500 eV": 7.19, "1000 eV": 4.49}, "its_peak": {"eV": 96, "Å²": 13.2}, "BEB_rate_coefficient_for_Maxwellian_electrons_m³_per_s": {"kT = 2 eV": {"value": 7.2e-17, "with_the_methods'_highest_and_lowest_ionisation_energies": [6.7e-17, 8.4e-17]}, "kT = 3 eV": {"value": 9e-16, "with_the_methods'_highest_and_lowest_ionisation_energies": [8.7e-16, 9.8e-16]}, "kT = 5 eV": {"value": 8.7e-15, "with_the_methods'_highest_and_lowest_ionisation_energies": [8.5e-15, 9e-15]}, "kT = 10 eV": {"value": 6.3e-14, "with_the_methods'_highest_and_lowest_ionisation_energies": [6.2e-14, 6.4e-14]}}, "on_G₀W₀'s_levels": {"G₀W₀_levels_[binding_eV,kinetic_eV,electrons,make-up]": [[11.8, 54.3, 2, "51% O 2p, 31% C 2p"], [12.3, 46.9, 2, "36% C 2p, 33% O 2p"], [13.6, 35.4, 2, "51% C 2p, 33% H 1s"], [14.1, 48.6, 2, "37% O 2p, 32% C 2p"], [14.2, 38.0, 2, "47% C 2p, 31% H 1s"], [14.4, 29.5, 2, "57% C 2p, 35% H 1s"], [15.6, 69.8, 2, "65% F 2p, 23% C 2p"], [15.6, 90.4, 2, "100% F 2p"], [16.0, 76.9, 2, "81% F 2p"], [16.2, 61.6, 2, "49% F 2p, 25% C 2p"], [16.6, 56.1, 2, "46% F 2p, 30% C 2p"], [16.8, 70.5, 6, "75% F 2p"], [18.3, 49.5, 2, "31% F 2p, 27% C 2p"], [18.4, 75.5, 4, "84% F 2p"], [19.9, 59.5, 2, "50% F 2p"], [20.8, 46.2, 2, "25% O 2p, 21% C 2s"], [23.1, 36.1, 2, "48% C 2s, 32% H 1s"], [25.5, 41.2, 2, "54% C 2s, 20% H 1s"], [32.2, 69.2, 2, "64% O 2s"], [37.8, 105.6, 4, "88% F 2s"], [38.6, 96.3, 2, "81% F 2s"], [280.4, 435.5, 6, "99% C 1s", "DFT's"], [523.6, 793.8, 2, "100% O 1s", "DFT's"], [674.1, 1012.8, 6, "100% F 1s", "DFT's"]], "BEB_cross_section_Å²": {"12 eV": 0.00945, "15 eV": 0.581, "20 eV": 3.09, "30 eV": 8.02, "50 eV": 12.9, "70 eV": 14.6, "100 eV": 15.0, "200 eV": 12.8, "500 eV": 8.01, "1000 eV": 4.99}, "its_peak": {"eV": 93, "Å²": 15.0}, "BEB_rate_coefficient_for_Maxwellian_electrons_m³_per_s": {"kT = 2 eV": 9.2e-17, "kT = 3 eV": 1.2e-15, "kT = 5 eV": 1.1e-14, "kT = 10 eV": 7.6e-14}, "agreement": "Its first level, at 11.84 eV, is 4% above ωB97M-V's vertical ionisation energy. Its peak is 13% above that on Hartree–Fock's levels, and its rate at kT = 3 eV is 30% above theirs."}, "in_ωB97M-V": {"dipole_moment_D": 2.82, "mean_polarisability_Å³": 9.42}, "atoms_in_ωB97X-D3(BJ)_Å": "Si 0.000 0.000 0.000; F -0.201 -0.899 -1.276; F -0.182 -0.918 1.275; F 1.496 0.511 0.032; C -1.887 2.036 2.064; C -1.051 2.356 0.833; C -1.583 3.536 0.039; O -1.042 1.210 -0.049; H -1.480 1.169 2.606; H -2.923 1.808 1.770; H -1.899 2.898 2.750; H -0.010 2.564 1.138; H -2.613 3.335 -0.295; H -1.586 4.445 0.661; H -0.958 3.720 -0.848", "run_times": ["ωB97X-D3(BJ) relaxations of a neutral species, with its vibrations, and its single points in four functionals and with spin–orbit coupling, and its ions at that structure, its Hartree–Fock orbitals and its dipole in small fields, in PySCF (15 atoms): 663 s on 8 vCPUs (AMD EPYC).", "ωB97X-D3(BJ) single points of a neutral and its cation, with the neutral's Hartree–Fock orbitals and G0W0 levels, in PySCF (15 atoms): 57 s on 8 vCPUs (AMD EPYC)."]}